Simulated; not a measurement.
{"formula": "Pa2FePt3Si4", "space_group": "P-4m2", "property": "relaxed structure and formation energy", "method": {"name": "r²SCAN", "program": "dft", "known_error": "On compounds of Pa to Cm in our tests, with or without rVV10, it missed over 50 measured formation enthalpies by 0.07 to 0.08 eV per atom and 147 volumes by 2.2% on average. Its competing phases and elements may have used any of our builds. Put on one zero, their energies agreed within 0.13 meV per atom in nine of ten, but about one magnetic run in fifty ended in another state."}, "notes": ["A learned potential took the relaxation's first steps, and DFT finished it. No distortion of lower symmetry was looked for, except any that an order of spins or orbitals brings, so the crystal may be unstable against one.", "The values with spin–orbit coupling rest on a further run, with no atom moved and the spins started along c. All the others leave it out. With Pa to Cm we haven't tested the coupling's effect on the formation energy against measurement, and it can differ much between functionals and between programs.", "The hull is built from a list of measured and predicted phases of these elements, in the same method. Most of those were relaxed by a learned potential and then loosely by DFT, which in a few left the potential's cell as it was.", "In our tests the cohesive energies of 22 transition metals missed by 0.4 eV per atom on average, and a compound carries its elements' errors in proportion.", "In our tests the cohesive energies of Th to Cm missed by up to 1 eV per atom.", "The states at the Fermi level are averaged over about 0.1 eV.", "A label such as Pt1 counts that element's sites, in the structure's order.", "Our list of phases has no other structure of this formula, so none was compared.", "Few compounds of Pa have been made, so a missing competing phase is likelier than usual.", "r²SCAN puts the magnetic metals Cr, Fe and Co too low in energy beside many of their compounds, so one that has been made can seem unstable, most of all where that element is among its competing phases. In our tests, the formation energies of CoSb, Co₂P, Zr₂Co, HfCo₂, FeGe, FeSi and Cr₃Si lay about 0.1 to 0.2 eV per atom above measured ones, but those of Pt's alloys with Cr or Fe (CrPt₃, FePt, FePt₃ and Fe₃Pt) lay about as far below.", "Protactinium has no stable isotope, so this crystal is radioactive.", "DFT can miss strong correlation in the 5f bands of protactinium, so the real states at the Fermi level may be quite different.", "r²SCAN can give a metal moments that are too large, or that the real one lacks, and can choose the wrong order."], "structure": {"cell": {"a": 4.164, "c": 9.665}, "sites": [["Pa", "2g", 0, 0.5, 0.2392], ["Fe", "1a", 0, 0, 0], ["Pt", "1b", 0.5, 0.5, 0], ["Pt", "2g", 0, 0.5, 0.6252], ["Si", "1c", 0.5, 0.5, 0.5], ["Si", "1d", 0, 0, 0.5], ["Si", "2g", 0, 0.5, 0.8734]], "relaxed_in": "r²SCAN", "before_relaxation": {"source": "a calculated one from the Alexandria database", "space_group": "P-4m2", "cell": {"a": 4.169, "c": 9.722}, "sites": [["Pa", "2g", 0, 0.5, 0.2405], ["Fe", "1a", 0, 0, 0], ["Pt", "1b", 0.5, 0.5, 0], ["Pt", "2g", 0, 0.5, 0.6257], ["Si", "1c", 0.5, 0.5, 0.5], ["Si", "1d", 0, 0, 0.5], ["Si", "2g", 0, 0.5, 0.8725]]}}, "values": {"formation_energy_eV_per_atom": -0.923, "energy_above_hull_meV_per_atom": 0, "cohesive_energy_eV_per_atom": 6.24, "band_gap_eV": 0.0, "states_at_fermi_level_per_eV_per_atom": 0.35, "unenhanced_sommerfeld_coefficient_mJ_per_K2_per_mol_of_atoms": 0.82, "density_g_per_cm3": 12.05, "volume_Å3_per_atom": 16.76, "magnetic_order": "antiferromagnetic", "kind_of_order_is_decided_in_this_method": true, "net_moment_μB_per_formula_unit": 0.0, "formation_energy_with_spin_orbit_eV_per_atom": -0.94, "band_gap_with_spin_orbit_eV": 0.0, "states_at_fermi_level_with_spin_orbit_per_eV_per_atom": 0.37, "dimensions_of_bonding": 3, "is_polar": false, "nearest_neighbours_Å": {"Pt–Si": 2.4, "Fe–Si": 2.42, "Pa–Fe": 3.11}, "neighbours": {"Pa": "2 Fe at 3.11 Å, 6 Pt (2 at 3.11 and 4 at 3.22 Å) and 8 Si (4 at 3.14 and 4 at 3.27 Å) [1 more Si at 3.54 Å]", "Fe": "4 Si at 2.42 Å, 4 Pt at 2.94 Å and 4 Pa at 3.11 Å", "Pt1": "4 Si at 2.42 Å, 4 Fe at 2.94 Å and 4 Pa at 3.11 Å", "Pt2": "5 Si (1 at 2.40 and 4 at 2.41 Å) and 4 Pa at 3.22 Å", "Si1 and Si2": "4 Pt at 2.41 Å, 4 Si at 2.94 Å and 4 Pa at 3.27 Å", "Si3": "3 Pt (1 at 2.40 and 2 at 2.42 Å), 2 Fe at 2.42 Å and 4 Pa at 3.14 Å [1 more Pa at 3.54 Å]"}, "shortest_distances_of_other_pairs_Å": {"Pt–Pt": 3.81}, "lowest_mixture_of_other_formulas": [{"formula": "PaPt2Si2", "space_group": "P4/nmm", "share_of_atoms": 0.75, "formation_energy_eV_per_atom": -1.002, "structure_is_by_analogy": true}, {"formula": "PaFe2Si2", "space_group": "I4/mmm", "share_of_atoms": 0.25, "formation_energy_eV_per_atom": -0.509, "structure_is_by_analogy": true}], "energy_above_that_mixture_meV_per_atom": -45}, "notes_on_the_results": {"notes": ["The formation energy is relative to tetragonal Pa, ferromagnetic bcc Fe, fcc Pt and diamond Si."]}, "run_times": {"relaxation_and_ground_state": ["The learned potential PET-OMat, first guess at the structure, which DFT may not use (10 atoms): 8 s on 4 vCPUs (Intel Xeon).", "r²SCAN single point, 8 runs: from 6 s (10 atoms, 196 k-points, light settings) to 29 s (20 atoms, 98 k-points, spin-polarised, light settings) on 4 vCPUs (AMD EPYC), summing to 1.9 min.", "r²SCAN single point, 9 runs (spin-polarised): from 13 s (20 atoms, 108 k-points, light settings) to 72 s (20 atoms, 288 k-points) on 16 vCPUs (Intel Xeon), summing to 5.0 min.", "r²SCAN relaxation, 2 runs (spin-polarised): 16 s (10 atoms, 256 k-points, 5 steps) and 18 s (20 atoms, 147 k-points, 4 steps) on 16 vCPUs (AMD EPYC).", "r²SCAN single point, 4 runs (10 atoms, spin-polarised, light settings): from 32 s (192 k-points) to 39 s (256 k-points) on 4 vCPUs (AMD EPYC), summing to 2.3 min.", "r²SCAN single point with band energies (20 atoms, 288 k-points, bands at 91 k-points, spin-polarised): 43 s on 16 vCPUs (AMD EPYC).", "r²SCAN single point with density of states (20 atoms, 75 k-points, 600-point k-mesh for the density of states, spin-polarised): 21 s on 16 vCPUs (AMD EPYC).", "r²SCAN+SOC single point with density of states (20 atoms, 75 k-points, 600-point k-mesh for the density of states): 53 s on 16 vCPUs (AMD EPYC).", "Together these used 2.3 vCPU-hours."]}}